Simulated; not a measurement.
{"formula": "Cu3Ga2(SeO3)6", "space_group": "P2_1/c", "property": "dielectric response", "method": {"name": "r²SCAN finite displacements for the vibrations and the Born charges, by forces and Berry phases, and HSE06 perturbation theory for the electronic permittivity, at 0 K, in its magnetic order", "program": "dft", "known_error": "In our tests of this method on magnetic insulators in which HSE06 gave a value, most of them with a U, the electronic permittivity was typically 5% from the measured one (12 crystals, whose mean errors reached 10%), and the static one typically 7% (15, many measured at room temperature, whose mean errors reached 21%)."}, "notes": ["Perturbation theory here doesn't take r²SCAN with spin, so the electronic permittivity is HSE06's, on the same structure.", "The indices and the reflectance, at normal incidence, hold well below the gap and above the vibrations, and the polarisability is by Clausius and Mossotti's relation. A single permittivity is a mean over directions, and the single index and the reflectance follow from the mean electronic permittivity. The principal indices are listed lowest first, and the birefringence is their spread.", "Tensors have x along a and y in the plane of a and b, and a Born tensor is that of the atom at its site's listed position, with a row for each direction of the field. An element's sites are numbered in the structure's order.", "The listed frequencies are harmonic, at Γ and transverse, with each degenerate set given once. Stability away from Γ wasn't calculated.", "The remaining notes are on the crystal's structure and ground state.", "r²SCAN can choose the wrong magnetic order, or give one to a crystal that really has none."], "caution": "Some of these results are doubtful; see the notes after them.", "structure": {"cell": {"a": 12.279, "b": 8.19, "c": 7.605, "beta": 95.84}, "sites": [["Cu", "2a", 0, 0, 0], ["Cu", "4e", 0.1206, 0.1243, 0.3681], ["Ga", "4e", 0.3254, 0.5064, 0.1342], ["Se", "4e", 0.1069, 0.6885, 0.1877], ["Se", "4e", 0.2866, 0.0972, 0.0517], ["Se", "4e", 0.4561, 0.698, 0.862], ["O", "4e", -0.0009, 0.7335, 0.5427], ["O", "4e", 0.017, 0.5362, 0.2451], ["O", "4e", 0.1781, 0.0323, 0.154], ["O", "4e", 0.177, 0.594, 0.0364], ["O", "4e", 0.2465, 0.0171, 0.8496], ["O", "4e", 0.2498, 0.1985, 0.5126], ["O", "4e", 0.3673, 0.7331, 0.1913], ["O", "4e", 0.3869, 0.526, 0.9116], ["O", "4e", 0.4463, 0.1107, 0.756]], "relaxed_in": "r²SCAN", "starting_structure": "a measured one from the Crystallography Open Database"}, "values": {"static_permittivity": 8.37, "electronic_permittivity": 3.55, "ionic_permittivity": 4.82, "refractive_index": 1.89, "principal_refractive_indices": [1.847, 1.872, 1.935], "birefringence": 0.088, "reflectance_below_the_gap": 0.094, "electronic_polarisability_Å3_per_formula_unit": 41.8, "static_permittivity_tensor": [[8.55, 0, -0.25], [0, 8.33, 0], [-0.25, 0, 8.24]], "electronic_permittivity_tensor": [[3.65, 0, -0.15], [0, 3.51, 0], [-0.15, 0, 3.51]], "born_charges_e": [{"site": "Cu1", "mean": 2.07, "tensor": [[1.33, -0.1, -0.03], [0.12, 2.53, 0.48], [-0.08, -0.24, 2.34]]}, {"site": "Cu2", "mean": 1.92, "tensor": [[2.09, -0.12, -0.06], [-0.05, 1.48, 0.05], [0, -0.04, 2.2]]}, {"site": "Ga", "mean": 3.85, "tensor": [[4.46, 0.33, -0.01], [0.38, 3.75, -0.32], [-0.64, 0.65, 3.36]]}, {"site": "Se1", "mean": 2.89, "tensor": [[3.35, -0.14, -0.35], [-1.05, 2.79, -0.43], [-0.22, -0.76, 2.53]]}, {"site": "Se2", "mean": 2.87, "tensor": [[2.28, 0.05, -0.73], [0.09, 3.12, 0.09], [-0.97, -0.42, 3.22]]}, {"site": "Se3", "mean": 2.9, "tensor": [[3.41, -0.18, -0.28], [-0.59, 2.59, -0.66], [-0.08, -0.88, 2.7]]}, {"site": "O1", "mean": -1.44, "tensor": [[-1.48, 0.07, -0.3], [-0.6, -1.61, -0.79], [-0.28, -0.44, -1.23]]}, {"site": "O2", "mean": -1.37, "tensor": [[-1.61, -0.59, 0.09], [-0.13, -1.21, 0.43], [0.53, 0.78, -1.3]]}, {"site": "O3", "mean": -1.69, "tensor": [[-2.06, -0.25, 0.61], [-0.43, -1.19, 0.08], [1.58, 0.29, -1.82]]}, {"site": "O4", "mean": -1.83, "tensor": [[-2.07, 0.76, 0.61], [0.54, -1.66, -0.48], [0.24, -0.62, -1.76]]}, {"site": "O5", "mean": -1.87, "tensor": [[-1.38, 0, 0.67], [-0.31, -1.42, -1.16], [-0.06, -0.73, -2.8]]}, {"site": "O6", "mean": -1.8, "tensor": [[-1.4, 0.1, -0.44], [-0.41, -2.75, -0.24], [-0.41, -0.06, -1.25]]}, {"site": "O7", "mean": -1.84, "tensor": [[-1.67, -0.46, -0.71], [-0.77, -1.87, -1.03], [-0.49, -0.52, -1.98]]}, {"site": "O8", "mean": -1.77, "tensor": [[-1.75, -0.84, 0.3], [-0.53, -1.82, 0.28], [0.65, 0.73, -1.73]]}, {"site": "O9", "mean": -1.86, "tensor": [[-2.84, -1.02, 0.63], [-0.54, -1.46, 0.06], [0.2, 0.2, -1.3]]}], "infrared_active_frequencies_cm-1": [63, 71, 72, 86, 94, 98, 104, 105, 111, 112, 123, 123, 128, 133, 137, 151, 156, 159, 159, 164, 168, 175, 179, 190, 194, 199, 205, 209, 211, 213, 214, 225, 229, 231, 235, 241, 251, 253, 269, 277, 282, 293, 296, 309, 310, 317, 318, 323, 327, 335, 363, 407, 409, 422, 425, 431, 433, 474, 474, 478, 480, 498, 505, 515, 524, 541, 543, 552, 579, 625, 635, 645, 661, 693, 697, 711, 713, 737, 741, 778, 783, 795, 815, 825, 829, 834, 839], "permittivity_that_each_adds": [0.0, 0.05, 0.16, 0.0, 0.24, 0.02, 0.02, 0.02, 0.07, 0.06, 0.04, 0.12, 0.07, 0.02, 0.0, 0.04, 0.25, 0.08, 0.04, 0.06, 0.03, 0.0, 0.06, 0.03, 0.06, 0.06, 0.02, 0.0, 0.03, 0.08, 0.16, 0.02, 0.0, 0.0, 0.12, 0.04, 0.0, 0.0, 0.09, 0.54, 0.05, 0.02, 0.0, 0.01, 0.05, 0.05, 0.22, 0.01, 0.01, 0.14, 0.0, 0.01, 0.03, 0.04, 0.0, 0.06, 0.03, 0.06, 0.01, 0.04, 0.0, 0.02, 0.29, 0.01, 0.01, 0.05, 0.03, 0.0, 0.03, 0.05, 0.12, 0.02, 0.12, 0.08, 0.28, 0.03, 0.02, 0.0, 0.06, 0.0, 0.02, 0.01, 0.01, 0.0, 0.0, 0.0, 0.02], "other_optical_frequencies_cm-1": [64, 64, 80, 80, 86, 90, 99, 100, 104, 109, 111, 126, 126, 131, 134, 140, 142, 151, 152, 163, 163, 178, 181, 184, 193, 195, 203, 207, 208, 226, 227, 232, 241, 249, 256, 257, 270, 280, 285, 292, 293, 307, 310, 318, 331, 342, 348, 362, 363, 390, 410, 411, 423, 425, 464, 469, 477, 486, 494, 501, 509, 530, 534, 537, 549, 552, 613, 646, 651, 672, 687, 689, 704, 713, 728, 728, 757, 788, 795, 812, 818, 820, 835, 844], "highest_polar_longitudinal_frequency_cm-1": 854}, "ground_state": {"method": "r²SCAN", "program": "dft", "energy_above_hull_meV_per_atom": 0, "magnetic_order": "antiferromagnetic"}, "notes_on_the_results": {"notes": ["Of the 4.82 that the ions add to the mean permittivity, 0.54 comes from the vibration at 277 cm⁻¹ (kinetic energy 63% O and 32% Ga). The lowest vibration that adds 0.1 or more is at 72 cm⁻¹ (46% Se, 28% O and 17% Cu), and adds 0.16. The polar vibrations' mean frequency, weighted by what each adds and taken over inverse squares, is 181 cm⁻¹. That leaves out those under 72 cm⁻¹, which together add only 0.05.", "The lowest optical vibration's kinetic energy is 35% Cu, 34% O and 21% Se, and the highest one's 92% O.", "Where the gap without exact exchange is narrow or closed, as it is here, HSE06's electronic permittivity can be far off.", "The structure's symmetry forbids piezoelectricity.", "For comparison, the crystal was relaxed again and calculated wholly in PBEsol, with a U of 7 eV on Cu. Its volume there is 0.8% smaller. Its gap on the k-mesh is then 1.50 eV. That gives a mean electronic permittivity of 4.40 and a static one of 10.0, with the lowest vibration at 61 cm⁻¹. That relaxation, and any run in PBEsol with phonons or Berry phases, count in this record's times, but not in its values.", "The remaining notes are on the crystal's structure and ground state.", "Without a U, the gap in r²SCAN of a compound with moments on an open d shell can be several times too narrow."]}, "run_times": {"this_property": ["r²SCAN finite-difference Γ-point phonons with their ground state (58 atoms, 36 k-points, spin-polarised): 2.3 h on 16 vCPUs (AMD EPYC).", "r²SCAN single point with Berry-phase polarisation, 88 runs (58 atoms, 75 k-points, spin-polarised): 2.3 to 12 min each on 16 vCPUs, summing to 5.9 h.", "HSE06 single point (58 atoms, 12 k-points, spin-polarised): 3.8 min on 16 vCPUs (Intel Xeon).", "HSE06 DFPT permittivity and Born charges with their ground state (58 atoms, 12 k-points, further k-points of its own for the field's response, spin-polarised): 40 min on 32 vCPUs (Intel Xeon).", "PBEsol+U single point, 3 runs (58 atoms, spin-polarised): from 30 s (12 k-points) to 83 s (60 k-points) on 16 vCPUs (Intel Xeon), summing to 2.8 min.", "PBEsol+U search for the lowest filling of the orbitals (58 atoms, 4 k-points, spin-polarised, light settings): 2.2 min on 4 vCPUs (Intel Xeon).", "PBEsol+U relaxation (58 atoms, 12 k-points, spin-polarised, 7 steps): 80 s on 16 vCPUs (Intel Xeon).", "PBEsol+U single point with band energies, 3 runs (58 atoms, 60 k-points, spin-polarised): from 87 s (bands at 60 k-points) to 2.3 min (bands at 31 k-points) on 16 vCPUs, summing to 5.3 min.", "PBEsol+U DFPT Γ-point phonons, permittivity and Born charges with their ground state (58 atoms, 24 k-points, further k-points of its own for the field's response, spin-polarised): 89 min on 16 vCPUs (Intel Xeon).", "Together these used 181 vCPU-hours."]}}